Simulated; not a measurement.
{"formula": "UReB3", "space_group": "P6_3/mmc", "property": "optical response and colour of a metal", "method": {"name": "r²SCAN", "program": "dft", "known_error": "In our tests on 21 metals, its reflectance near 633 nm missed the measured one by 4 percentage points in the median, but by 19 to 28 in copper, TiN and AuAl₂, and in an earlier test by 38 in VN."}, "notes": ["The spectrum is that of independent particles, without local fields or spin–orbit coupling. The free electrons' damping isn't calculated, but taken as 0.1 eV. The transitions between bands are smeared by 0.1 eV, and their lifetimes, which would smooth peaks and dips, are left out.", "A reflectance is a flat surface's at normal incidence, and the colour is that of its mirror reflection in daylight. They and ε are means over polarisations. The film is free-standing and has that mean ε, and the sunlight is AM1.5G. The sphere is far smaller than the wavelength, and a value for a range is a mean over photon energy.", "These are the figures of the magnetic order that is given, and can change much with that order. The plasma energy and colour can be far off if the moments are false. Correlation, which makes the electrons of a narrow f band heavier, is left out, so the real plasma energies are probably lower. Its magnetic order, with its orbitals, has less symmetry than the structure, and so adds to any difference between polarisations. Domains, or warmth, would average that part out. r²SCAN misplaces the f levels of uranium, so the transitions from or to them are unreliable.", "The lowest plasmon is taken as the first energy at which ε₁ rises through zero with an ε₂ under 2, or under 5 if that zero is sharp. The strongest peak of energy loss can lie far higher. Over 8 eV ε₁ often grazes zero, so the plasmon can be many eV wide, and another zero could have counted. Its energy hasn't been tested against measurement.", "The remaining notes are on the crystal's structure and ground state.", "A partly filled 5f shell has several states in r²SCAN, and a calculation can end in one that is up to 0.1 eV per atom above the lowest, with another gap and another ranking of the magnetic orders. In our tests, r²SCAN's volumes for metals with moments on uranium ran from 4% too small to 7% too large.", "DFT can miss strong correlation in the 5f bands of uranium, so the real states at the Fermi level may be quite different."], "caution": "The crystal's structure or ground state is in some doubt; see the notes after the results.", "values": {"unscreened_plasma_energy_of_free_electrons_eV": 2.21, "least_unscreened_plasma_energy_over_polarisations_eV": 1.5, "polarisation_of_plasmon_and_onset": "along c", "lowest_plasmon_eV": 19.85, "interband_onset_eV": null, "reflectance_percent": {"450 nm": 51, "550 nm": 53, "633 nm": 53, "650 nm": 53}, "permittivity_at_633_nm": {"ε1": 7.7, "ε2": 24}, "interband_ε2": {"0.5 eV": 52, "0.75 eV": 42, "1 eV": 34, "1.25 eV": 30, "1.5 eV": 26, "2 eV": 24, "3 eV": 20, "5 eV": 10}, "colour_CIELAB": {"L*": 78, "a*": 1, "b*": 1, "C*": 1}, "sunlight_absorbed_by_an_opaque_piece_percent": 46, "daylight_through_a_10_nm_film_percent": 20, "width_of_hyperbolic_range_eV": 0.0, "absorption_of_a_small_sphere_in_water_um2_per_um3": {"400 to 700 nm": 10, "700 to 1350 nm": 4.0}, "mean_interband_ε2_from_800_to_2500_nm": 36}, "structure": {"cell": {"a": 5.068, "c": 5.099}, "sites": [["U", "2c", "1/3", "2/3", 0.25], ["Re", "2a", 0, 0, 0], ["B", "6h", 0.7801, 0.5602, 0.25]], "relaxed_in": "r²SCAN", "starting_structure": "a measured one from the Crystallography Open Database"}, "ground_state": {"method": "r²SCAN", "program": "dft", "energy_above_hull_meV_per_atom": 0, "magnetic_order": "antiferromagnetic", "kind_of_order_is_decided_in_this_method": false}, "notes_on_the_results": {"notes": ["The free electrons' plasma energy is 2.21 eV (1.8 across c and 2.8 along c). The plasmon is given for light polarised along c, where the crystal conducts best. That polarisation's ε₁ first rises through zero at 0.83 eV, but with an ε₂ of 27 that is too damped to count as a plasmon. The lowest zero that is sharp, or has little loss, is the plasmon at 19.85 eV.", "For light polarised along c, the ε₂ of the transitions between bands is already over 1 at 0.3 eV, the lowest energy that is looked at, so no onset is given. A clear window, in which it stays under 1 just above the plasmon, is looked for only where the plasmon lies under 5 eV.", "At 633 nm, by axis, ε is 3.6 + 29i across c and 16 + 15i along c. Depending on the polarisation, it reflects 58% across c and 45% along c, a contrast of 13 points.", "The absorption of a small sphere of it in water has no strong, clear peak between 0.5 and 5 eV, but rises to 40 μm² per μm³ by 5 eV. The sphere's plasmon needs ε₁ near −3.5 and a small ε₂.", "From 5.81 eV to 7.33 eV, ε₁ is negative for one polarisation and positive for another, and that is the widest of several such stretches. But to count as hyperbolic it has to be larger in size than ε₂ in both, and no such range is 0.05 eV wide. Within that stretch it comes nearest at 6.40 eV, where ε is −1.5 + 9.2i across c and 4.8 + 8.0i along c.", "The remaining notes are on the crystal's structure and ground state.", "The ground state's moments on uranium are the spins alone, without the orbital moments that spin–orbit coupling brings. The real moments on uranium, and their order, may be quite different, and in many such metals they vanish.", "The magnetic order is undecided, since the lowest states are too close to rank with confidence. DFT often gives a metal weak moments that the real one lacks, so this one's may not be real.", "Spin–orbit coupling takes the ground state's density of states at the Fermi level from 0.47 to 0.75 per eV per atom. So large a change may come from a sharp peak, and is then unreliable.", "Spin–orbit coupling takes the ground state's largest spin moment from 0.51 to 0.06 μB."]}, "run_times": {"this_property": ["r²SCAN single point with independent-particle optics (20 atoms, 500 k-points, 142 empty bands, spin-polarised): 78 min on 16 vCPUs (AMD EPYC)."]}}